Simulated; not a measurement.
{"title": "Selective deposition: Si(NCO)₄ [tetrakis(isocyanato)silane] on a layer of the inhibitor aniline on bare Mo(110)", "layer": {"each_molecule_binds_by": "aniline → C₆H₆N* + ½ H₂", "molecules_in_the_full_cell": 4, "molecules_per_nm2": 2.6, "note": "The layer is taken as given here, whether or not it would form and last at a process's temperature."}, "notation": "A star marks what is bound to the surface, and an inhibitor's group is written as its formula in square brackets.", "series": [{"series": "Selective deposition: Si(NCO)₄ [tetrakis(isocyanato)silane] on a layer of aniline on each surface", "what_changes": "the surface"}, {"series": "Selective deposition: each precursor on a layer of aniline on bare Mo(110)", "what_changes": "the precursor"}, {"series": "Selective deposition: Si(NCO)₄ [tetrakis(isocyanato)silane] on a layer of each inhibitor on bare Mo(110)", "what_changes": "the inhibitor"}], "method": {"slab": "The slab was cut from the bulk crystal, with 4 atomic layers. The lowest 2 are held at the bulk's places. Its pattern was then repeated in a wider cell. Learned potentials proposed the layer's packing. For this record DFT relaxed all but the 44 held atoms of the slab's 140 (Mo₈₈C₂₄H₂₄N₄), in a periodic cell of 12.96 by 13.34 Å at 117° (1.54 nm²) that is 30 Å high. Those atoms and that height are the full layer's.", "dft": "Plane-wave PAW DFT, with a cutoff of 540 eV (around which the plane waves fade out), a 2×2 mesh of k-points shifted from Γ by 0.5 and 0.5 of a step, Gaussian smearing of 0.2 eV and a dipole correction. Each gas is one molecule in a box, at the same cutoff. Structures were converged on r²SCAN+rVV10's own forces, to 0.05 eV/Å, or at worst 0.1, unless a doubt says otherwise, by our optimiser, in which a learned potential only chooses the next point. Each energy is then a single point with a search for lower electronic states, magnetic ones included. The values in optB88-vdW and rev-vdW-DF2 are such single points on r²SCAN+rVV10's structures, and not those methods' own minima or saddles.", "search": "The structures were proposed by the potential PET-MAD (PET-MAD-S 1.6, learned from r²SCAN without spin), with D3(BJ) added. For binding, the whole precursor was dropped on the layer from up to 32 starts, and the lowest were briefly annealed with the layer. A reaction's own start counts as bound too, unless the potential's way in to it has a hump that would hinder it. A lower start behind such a hump is noted, or listed as a reaction if it binds by over 1.8 eV. Each search's energies count from the lowest, in DFT, of a few forms of the layer alone, among them any lower one that it had itself made. These reactions were searched, unless a note says otherwise: the sort that is fastest on the clean face and up to two others, at the roomiest places that the layer leaves, and the likeliest of a few sorts of attack on the inhibitor. For each, the precursor was lowered into the layer from up to 32 starts, held with its bonds half made, and annealed. The lowest structures were climbed to saddles, or scanned along those bonds. Where the top was low, the precursor was also drawn back out by stages, to look for a higher point on its way in. DFT then converged the best path's top and its products, but didn't follow the path between them. A saddle has a negative curvature in DFT along the reacting bonds, and may have soft unstable motions besides. Where none was reached, the top is a structure that springs held, without the springs' energy, which can lie above or below the true saddle. Where the way in has a top too, the values are for the one whose free energy at 500 K is estimated to be higher, and each rate takes whichever is higher by its own method and temperature. A second learned potential also annealed some of the best structures, and its structure is used where DFT found that clearly lower. A lower pose or path, or another reaction altogether, may exist.", "states": "All of these are r²SCAN+rVV10's, unless a key names another method. An atom's number is its place in the cell, and a bonded neighbour is any atom within about 1.3 times the sum of the covalent radii, which at a saddle can be a mere contact. Energies count from the surface before the step, with any arriving gas far away. The dipole is the whole cell's, and is positive where its positive end is on top. The room above a site is the mean distance to the inhibitors' nearest heavy atom from points 1.5, 3 and 4.5 Å above it, each counted up to 6 Å. Positions are those of the precursor and the atoms that hold it, with the vacuum along +z.", "rates": "Rates are by transition-state theory, from each named method's energies on r²SCAN+rVV10's structures, with a value for each temperature. The spread is the range of the methods' logarithms. rev-vdW-DF2 and optB88-vdW are close kin, so their agreement shows little. Gases are ideal, with their translation, rigid rotation, symmetry number and spin. Estimated vibrations come from a rule of ours, which turns a gas's rigid motions into soft vibrations and is fitted to calculated ones, so their prefactors are only typical ones. On 919 calculated states, most of them outside that fit, it misses the free energy's thermal part by 12% on average (about 13-fold in a rate at 280 °C), and by far more with bulky ligands, so it's shifted to match a like calculated state where there is one. For a bulky precursor that is bonded or reacting on an insulator's layer, that shift instead comes from fits of ours to how tightly its structure is held, made on about 4,000 calculated states. With each face left out in turn, they miss those states' thermal part by 5% on average (about threefold in a rate at 250 °C). They're less sure in the most crowded states, and at a top that is no saddle. On a conductor's layer the same fits are used, and are less sure, since they were made on insulators. They're corrected there by half of their mean miss on the clean face, for that precursor or else for others. Every site is taken to cover 0.2 nm², to match the calculated one, to ignore its neighbours and to trap each molecule that strikes it while it's empty. Desorption follows from that by detailed balance. “At once” marks a constant over kT/h, about 10¹³ s⁻¹, where this theory fails and no spread is given. A reaction's rate is how fast an unreacted site is converted for good, if that were its only reaction. A product can fall back until its by-product leaves, or until a further step uses it up, which is assumed to take a second. Only the time that a site spends unreacted is counted, so a rate can exceed that step's. The rate includes the wait for a molecule, so it can't exceed the collisions, and methods that all reach that limit may still differ on the barrier. Tunnelling, other conformers and a weakly bound molecule's free gliding are left out, so the spread isn't the whole error. These are single steps on an ideal face, and not rates of growth."}, "known_errors": ["This method's transition states missed our check against measurements: r²SCAN+rVV10 put 18 of 19, mostly of small molecules on silicon and metals, lower against the gas than experiments do, and was off by 0.38 eV on average (76% of their mean size, or 3.7 decades in a rate at 250 °C), and rev-vdW-DF2 by 0.30 eV (59%). A second check judged r²SCAN+rVV10's mean errors by pass marks that we fixed beforehand. Its measurements are mostly of small molecules, and its desorptions mostly of weakly bound ones, near 200 K. The 55 free-energy barriers to desorption from metals were 22% off, mostly too high, which passes, but is no better than guessing one value for all (rev-vdW-DF2 was 30% off, mostly too low, and misses). Without Au and Ag r²SCAN+rVV10's error is 32%, which would miss. The 31 on bare oxides and graphite were 18% off, which passes (rev-vdW-DF2 was 29% off, and misses). The 20 prefactors of desorption were 1.5 decades off, mostly too high, which only just passes, but is no better than guessing one value for all. The 16 free-energy barriers to a first reaction on metals were 26% off, mostly too low, which misses (rev-vdW-DF2 was 26% off, mostly too low, and misses). The 14 free-energy barriers to a layer's decomposition on metals were 51% off, mostly too high, which misses, and is no better than guessing one value for all (rev-vdW-DF2 was 50% off, and misses). The worst was four times too high, in a perfect layer that left its fragments no free site, and 3 more layers gave no value. The 10 chances that a precursor reacts at a collision were 4.2 decades off, too high in 8, which misses, and is no better than guessing one value for all (rev-vdW-DF2 was 4.0 decades off, too high in 8, and misses). About half of those references are our estimates from the dose that saturates a face, whereas the calculation is for its best site. The 12 chances that H₂ or CH₄ reacts at a collision with a metal were 1.6 decades off, too high in 12, which passes (rev-vdW-DF2 was 1.0 decades off, too high in 10, and passes). The 43 full layers' densities were 27% off, which misses. On metals the outcome was right for 42 of 43 molecules that react on heating, and 18 of 27 that leave whole, which misses. Another 5 of its slowest cases hadn't ended. No rate was checked for a precursor of Mo, Ru or Hf, on a native oxide, or for any precursor on a layer.", "The layer is one packing in a small periodic cell, on an ideal slab, and a missing molecule repeats in every cell. A real layer has a range of gaps, and boundaries and dirt, and can spread aside to make room. A co-reactant can also change it, as by hydrolysing a silane's remaining ligands. So these numbers don't say whether a real film grows. No barrier in a layer has been checked against a measurement.", "Forty cases on layers were searched again, from another seed and with twice the effort. In r²SCAN+rVV10, 76 bound states moved by 0.06 eV on average (5% of the binding), and three were lower by 0.2 to 0.9 eV. 126 reactions' tops moved by 0.15 eV (13% of their mean distance from the gas's level): 12 were lower by 0.2 to 1.3 eV, and 14 higher by 0.2 to 1.0. So the fastest rate at 250 °C moved over a hundredfold on 17 of 75 faces. Both searches share their potentials and their rules for sites, and can miss the same path.", "Outside the rates, energies are electronic ones, extrapolated to no smearing, with no zero-point, thermal or entropy terms and no spin–orbit coupling. They hold for this slab and coverage, and the slab's size wasn't varied for this case.", "These are calculated steps on ideal slabs, and no forecast of whether or where a film grows, even where the methods agree. A rule that we built on such steps called 22 of 50 published cases of selective deposition rightly (44%), where always saying “no selectivity” gets 25."], "on_the_full_layer": {"the_layer_alone": {"room_above_the_roomiest_site_Å": 2.8, "work_function_eV": 3.11, "dipole_e_Å": 1.47}, "binding": {"value": {"quantity": "adsorption energy of the whole precursor, which is negative where it binds", "eV": {"r²SCAN+rVV10": -0.79, "optB88-vdW": -0.86, "rev-vdW-DF2": -0.65}, "agreement": "The slab's 3 methods with dispersion agree on the sign, and span 0.21 eV, or 27% of r²SCAN+rVV10's value."}, "held_by": "no bond or hydrogen bond, going by distances", "shortest_distances_Å": {"its O to an inhibitor's H": 2.3}, "height_of_its_Si_above_the_undisturbed_layer's_highest_heavy_atom_Å": 3.8, "bader_charge_of_the_bound_molecule_e": -0.04}, "reactions": [{"sort": "scission of its Si–NCO bond", "equation": "Si(NCO)₄ → Si(NCO)₃* + NCO*"}, {"sort": "an attack at the inhibitor's own N–H", "equation": "[C₆H₅N]H* + Si(NCO)₄ → [C₆H₅N]Si(NCO)₃* + HNCO"}], "rates": {"celsius": [150, 250, 350], "gas_pressure_Pa": 10, "log10_collisions_with_a_site_per_second": [4.3, 4.2, 4.2], "the_whole_molecule": {"vibrations": "estimated", "entropy_of_adsorption_J_per_mol_K_at_250_C_and_1_bar": -187, "desorption": {"log10_prefactor_per_second_at_250_C": 17.8, "arrhenius_activation_energy_eV_at_250_C": {"r²SCAN+rVV10": 0.67, "rev-vdW-DF2": 0.53, "optB88-vdW": 0.74}, "log10_rate_constant_per_second": {"r²SCAN+rVV10": [9.7, 11.3, 12.3], "rev-vdW-DF2": [11.4, 12.6, "at once"], "optB88-vdW": [8.9, 10.6, 11.7], "spread": [2.5, 2.0, null]}}, "log10_share_of_sites_taken_if_it_did_not_react": {"r²SCAN+rVV10": [-5.5, -7.1, -8.1], "rev-vdW-DF2": [-7.1, -8.4, -9.3], "optB88-vdW": [-4.6, -6.4, -7.6], "spread": [2.5, 2.0, 1.7]}}, "reactions": [{"equation": "Si(NCO)₄ → Si(NCO)₃* + NCO*"}, {"equation": "[C₆H₅N]H* + Si(NCO)₄ → [C₆H₅N]Si(NCO)₃* + HNCO, where the inhibitor's group is in square brackets", "note": "Its energy rises all the way to its products, with no transition state.", "vibrations": "estimated", "log10_chance_that_a_colliding_molecule_reacts_before_it_leaves": {"r²SCAN+rVV10": [-10.6, -9.7, -9.0], "rev-vdW-DF2": [-12.0, -10.8, -10.0], "optB88-vdW": [-8.5, -8.0, -7.6], "spread": [3.5, 2.8, 2.4]}, "log10_rate_per_site_per_second_if_it_were_the_only_reaction": {"r²SCAN+rVV10": [-6.3, -5.5, -4.8], "rev-vdW-DF2": [-7.7, -6.6, -5.8], "optB88-vdW": [-4.2, -3.8, -3.4], "spread": [3.5, 2.8, 2.4]}}]}}, "on_the_layer_with_one_molecule_missing": {"the_layer_alone": {"room_above_the_roomiest_site_Å": 3.7, "work_function_eV": 3.27, "dipole_e_Å": 1.34}, "binding": {"value": {"quantity": "adsorption energy of the whole precursor, which is negative where it binds", "eV": {"r²SCAN+rVV10": -2.9, "optB88-vdW": -2.71, "rev-vdW-DF2": -2.57}, "agreement": "The slab's 3 methods with dispersion agree on the sign, and span 0.33 eV, or 11% of r²SCAN+rVV10's value."}, "held_by": "bonding of its C to the face's Mo, bonding of its N to the face's Mo and bonding of its O to the face's Mo", "shortest_distances_Å": {"its N to the face's Mo": 2.26, "its C to the face's Mo": 2.1}, "height_of_its_Si_above_the_undisturbed_layer's_highest_heavy_atom_Å": 1.1, "bader_charge_of_the_bound_molecule_e": -1.46}, "reactions": [{"sort": "scission of its Si–NCO bond", "equation": "Si(NCO)₄ → Si(NCO)₃* + NCO*", "outcome": "DFT converged a saddle, which in the learned potential leads from the whole precursor to the products. On the way in between the inhibitors, the potential found no hump that lay above both its own top of the reaction and a level 1.1 eV under the gas. That top lies below the bound precursor, so no barrier from there was found.", "values": [{"quantity": "energy of the saddle, from the layer and the gas apart", "eV": {"r²SCAN+rVV10": -3.05, "optB88-vdW": -2.78, "rev-vdW-DF2": -2.76}, "agreement": "The slab's 3 methods with dispersion agree on the sign, and span 0.29 eV, or 10% of r²SCAN+rVV10's value."}, {"quantity": "that top less the same reaction's on the clean face, each from its own reactants apart, in its own cell and at its own best site, which needn't be the same one", "eV": {"r²SCAN+rVV10": 1.15, "optB88-vdW": 0.66, "rev-vdW-DF2": 0.98}, "agreement": "The slab's 3 methods with dispersion agree on the sign, and span 0.49 eV, or 43% of r²SCAN+rVV10's value."}, {"quantity": "reaction energy with all the products on the surface, from the layer and the gas apart", "eV": {"r²SCAN+rVV10": -3.16, "optB88-vdW": -2.88, "rev-vdW-DF2": -2.85}, "agreement": "The slab's 3 methods with dispersion agree on the sign, and span 0.31 eV, or 10% of r²SCAN+rVV10's value."}], "states": [{"state": "the reaction's top", "energy_eV": -3.05, "lengths_Å": {"Si128–N131": 1.99, "Si128–Mo82": 2.45, "N131–Mo87": 2.53}, "height_of_its_Si_above_the_undisturbed_layer's_highest_heavy_atom_Å": -0.2, "bonded_neighbours_Å": {"Mo82": "N131 2.14, Si128 2.45, 10 Mo at 2.63 to 3.13", "Mo87": "C130 2.12, N131 2.53, 10 Mo at 2.67 to 3.24", "Si128": "N134 1.72, N140 1.82, N137 1.94, N131 1.99, Mo82 2.45", "N131": "C130 1.44, Si128 1.99, Mo83 2.09, Mo82 2.14, Mo87 2.53"}, "bader_charges_e": {"Mo82": 0.23, "Mo87": 0.3, "Si128": 2.21, "N131": -1.46}, "work_function_eV": 4.33, "dipole_e_Å": 0.43}, {"state": "the products on the surface", "energy_eV": -3.16, "lengths_Å": {"Si128–N131": 2.53, "Si128–Mo82": 2.45, "N131–Mo87": 2.24}, "height_of_its_Si_above_the_undisturbed_layer's_highest_heavy_atom_Å": -0.1, "bonded_neighbours_Å": {"Mo82": "N131 2.11, Si128 2.45, 10 Mo at 2.67 to 3.18", "Mo87": "C130 2.10, N131 2.24, 10 Mo at 2.67 to 3.22", "Si128": "N134 1.73, N137 1.82, N140 1.82, Mo82 2.45, Mo77 2.76", "N131": "C130 1.39, Mo83 2.05, Mo82 2.11, Mo87 2.24"}, "bader_charges_e": {"Mo82": 0.3, "Mo87": 0.36, "Si128": 1.98, "N131": -1.32}, "work_function_eV": 4.22, "dipole_e_Å": 0.52}], "positions_Å": {"the reaction's top": "Mo77 -1.14 10.30 12.70; Mo78 -1.56 7.56 12.65; Mo82 -3.78 9.77 12.56; Mo83 -4.24 6.93 12.79; Mo87 -6.43 9.13 12.66; Si128 -2.80 9.38 14.77; O129 -6.12 8.68 15.82; C130 -5.81 8.76 14.65; N131 -4.48 8.51 14.15; O132 -4.95 10.65 17.89; C133 -4.20 10.24 17.10; N134 -3.36 9.86 16.33; O135 -0.20 10.89 17.06; C136 -0.66 10.63 16.01; N137 -1.14 10.38 14.93; O138 -2.61 6.00 16.46; C139 -2.30 6.90 15.78; N140 -1.94 7.80 15.05"}}], "not_searched": ["No further reaction was searched, since in the learned potential the precursor reacts freely with the face itself."], "rates": {"celsius": [150, 250, 350], "gas_pressure_Pa": 10, "log10_collisions_with_a_site_per_second": [4.3, 4.2, 4.2], "the_whole_molecule": {"vibrations": "estimated", "entropy_of_adsorption_J_per_mol_K_at_250_C_and_1_bar": -255, "desorption": {"log10_prefactor_per_second_at_250_C": 21.3, "arrhenius_activation_energy_eV_at_250_C": {"r²SCAN+rVV10": 2.93, "rev-vdW-DF2": 2.6, "optB88-vdW": 2.74}, "log10_rate_constant_per_second": {"r²SCAN+rVV10": [-13.6, -6.9, -2.4], "rev-vdW-DF2": [-9.7, -3.7, 0.3], "optB88-vdW": [-11.3, -5.0, -0.8], "spread": [3.9, 3.2, 2.7]}}, "log10_share_of_sites_taken_if_it_did_not_react": {"r²SCAN+rVV10": [0.0, 0.0, 0.0], "rev-vdW-DF2": [0.0, 0.0, 0.0], "optB88-vdW": [0.0, 0.0, 0.0], "spread": [0.0, 0.0, 0.0]}}, "reactions": [{"equation": "Si(NCO)₄ → Si(NCO)₃* + NCO*", "note": "By r²SCAN+rVV10 at 150 °C its product mostly falls back, so its rate rests on the assumed further step, and would be higher if that is quicker, as when its parts move apart on the metal or one of them desorbs.", "vibrations": "estimated", "over_its_transition_state_from_the_bound_molecule": {"log10_prefactor_per_second_at_250_C": 11.1, "log10_rate_constant_per_second": {"r²SCAN+rVV10": ["at once", 12.7, 12.5], "rev-vdW-DF2": ["at once", "at once", 12.8], "optB88-vdW": [12.2, 12.0, 11.8], "spread": [null, null, 1.0]}}, "log10_reverse_rate_constant_per_second": {"r²SCAN+rVV10": [10.7, 10.9, 11.0], "rev-vdW-DF2": [10.9, 11.0, 11.2], "optB88-vdW": [10.7, 10.9, 11.1], "spread": [0.2, 0.1, 0.2]}, "log10_rate_of_first_reaching_its_product_per_site_per_second": {"r²SCAN+rVV10": [4.3, 4.2, 4.2], "rev-vdW-DF2": [4.3, 4.2, 4.2], "optB88-vdW": [4.3, 4.2, 4.2], "spread": [0.0, 0.0, 0.0]}, "log10_rate_per_site_per_second": {"r²SCAN+rVV10": [2.5, 1.9, 1.5], "rev-vdW-DF2": [2.8, 2.1, 1.7], "optB88-vdW": [1.5, 1.0, 0.8], "spread": [1.3, 1.1, 0.9]}}]}}, "run_times": ["annealing of the layer with the learned potential PET-MAD and D3(BJ), 2 runs (127 to 140 atoms): 355 to 423 s each on 16 vCPUs (AMD EPYC).", "search for the precursor's poses on the layer with the learned potential PET-MAD and D3(BJ), 2 runs (140 to 153 atoms): 790 to 808 s each on 16 vCPUs (AMD EPYC, Intel Xeon).", "search for the precursor's reaction in the layer with the learned potential PET-MAD and D3(BJ), 3 runs (140 to 153 atoms): 2,138 to 3,124 s each on 16 vCPUs (AMD EPYC).", "r²SCAN+rVV10 relaxation of a molecule in the DFT code, with the learned potential PET-MAD choosing the steps, 2 runs (4 to 13 atoms): 15 to 42 s each on 8 vCPUs (AMD EPYC).", "r²SCAN+rVV10 single point of a molecule in the DFT code, with a search for lower electronic states, 2 runs (4 to 13 atoms): 25 to 39 s each on 8 vCPUs (AMD EPYC).", "r²SCAN+rVV10 relaxation, with the learned potential PET-MAD choosing the steps, 12 runs (127 to 153 atoms): 128 to 1,559 s each on 16 vCPUs (AMD EPYC, Intel Xeon).", "anneals by molecular dynamics, and relaxations with a learned potential, and not DFT, 6 runs (140 to 153 atoms): 143 to 170 s each on one shared H100.", "r²SCAN+rVV10 single point, with a search for lower electronic states, 11 runs (127 to 153 atoms): 1,090 to 4,010 s each on 16 vCPUs (AMD EPYC, Intel Xeon).", "r²SCAN+rVV10 search for a saddle in the DFT code, with the learned potential PET-MAD choosing the steps, 6 runs (140 to 153 atoms): 901 to 6,312 s each on 16 vCPUs (AMD EPYC, Intel Xeon).", "rev-vdW-DF2 single point, with a search for lower electronic states, 11 runs (127 to 153 atoms): 623 to 2,653 s each on 16 vCPUs (AMD EPYC, Intel Xeon).", "optB88-vdW single point, with a search for lower electronic states, 11 runs (127 to 153 atoms): 736 to 3,277 s each on 16 vCPUs (AMD EPYC, Intel Xeon).", "rev-vdW-DF2 single point of a molecule in the DFT code, with a search for lower electronic states, 2 runs (4 to 13 atoms): 20 to 60 s each on 8 vCPUs (AMD EPYC, Intel Xeon).", "optB88-vdW single point of a molecule in the DFT code, with a search for lower electronic states, 2 runs (4 to 13 atoms): 11 to 60 s each on 8 vCPUs (AMD EPYC, Intel Xeon)."]}